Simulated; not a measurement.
{"formula": "Ni2IrZn4", "space_group": "I4/mmm", "property": "optical response and colour of a metal", "method": {"name": "r²SCAN", "program": "dft", "known_error": "In our tests on 21 metals, its reflectance near 633 nm missed the measured one by 4 percentage points in the median, but by 19 to 28 in copper, TiN and AuAl₂, and in an earlier test by 38 in VN."}, "notes": ["The spectrum is that of independent particles, without local fields or spin–orbit coupling. The free electrons' damping isn't calculated, but taken as 0.1 eV. The transitions between bands are smeared by 0.1 eV, and their lifetimes, which would smooth peaks and dips, are left out.", "A reflectance is a flat surface's at normal incidence, and the colour is that of its mirror reflection in daylight. They and ε are means over polarisations. The film is free-standing and has that mean ε, and the sunlight is AM1.5G. The sphere is far smaller than the wavelength, and a value for a range is a mean over photon energy. The dip is the lowest clear local minimum from 390 to 750 nm, and its place is only rough.", "The lowest plasmon is taken as the first energy at which ε₁ rises through zero with an ε₂ under 2, or under 5 if that zero is sharp. The strongest peak of energy loss can lie far higher. Over 8 eV ε₁ often grazes zero, so the plasmon can be many eV wide, and another zero could have counted. Its energy hasn't been tested against measurement."], "structure": {"cell": {"a": 5.613, "c": 6.114}, "sites": [["Ni", "4c", 0, 0.5, 0], ["Ir", "2a", 0, 0, 0], ["Zn", "8f", 0.25, 0.25, 0.25]], "relaxed_in": "r²SCAN", "starting_structure": "a calculated one from the Alexandria database"}, "values": {"unscreened_plasma_energy_of_free_electrons_eV": 4.95, "least_unscreened_plasma_energy_over_polarisations_eV": 4.04, "polarisation_of_plasmon_and_onset": "along c", "lowest_plasmon_eV": 13.5, "interband_onset_eV": null, "reflectance_percent": {"450 nm": 51, "550 nm": 61, "633 nm": 60, "650 nm": 59}, "permittivity_at_633_nm": {"ε1": -3.4, "ε2": 21}, "dip_in_reflectance": {"wavelength_nm": 720, "reflectance_percent": 54}, "interband_ε2": {"0.5 eV": 24, "0.75 eV": 22, "1 eV": 35, "1.25 eV": 24, "1.5 eV": 18, "2 eV": 21, "3 eV": 7.1, "5 eV": 9.3}, "plasmonic_quality_−ε1/ε2_at_633_nm": 0.16, "colour_CIELAB": {"L*": 82, "a*": -3, "b*": 8, "C*": 9}, "sunlight_absorbed_by_an_opaque_piece_percent": 41, "daylight_through_a_10_nm_film_percent": 27, "width_of_hyperbolic_range_eV": 0.0, "absorption_of_a_small_sphere_in_water_um2_per_um3": {"400 to 700 nm": 23, "700 to 1350 nm": 5.8}, "mean_interband_ε2_from_800_to_2500_nm": 24}, "ground_state": {"method": "r²SCAN", "program": "dft", "energy_above_hull_meV_per_atom": 37, "magnetic_order": "none"}, "notes_on_the_results": {"notes": ["The free electrons' plasma energy is 4.95 eV (4.0 across c and 6.4 along c). The plasmon is given for light polarised along c, where the crystal conducts best. That polarisation's ε₁ first rises through zero at 3.54 eV, but with an ε₂ of 5.3 that is too damped to count as a plasmon. The lowest zero that is sharp, or has little loss, is the plasmon at 13.50 eV.", "Up to 8 eV, the mean ε₂ of the transitions between bands has local peaks of 35 at 1.0 eV and 11 at 4.7 eV. For light polarised along c, the ε₂ of the transitions between bands is already over 1 at 0.3 eV, the lowest energy that is looked at, so no onset is given. A clear window, in which it stays under 1 just above the plasmon, is looked for only where the plasmon lies under 5 eV.", "At 633 nm, by axis, ε is 1.3 + 24i across c and −13 + 17i along c. Depending on the polarisation, it reflects 55% across c and 69% along c, a contrast of 13 points by the unrounded values.", "Between 0.5 and 5 eV, a small sphere of it in water absorbs with its most prominent peak at 3.00 eV, where its cross-section for each volume is 43 μm² per μm³ and ε is −2.2 + 5.5i for the polarisation that absorbs most. The sphere's plasmon needs ε₁ near −3.5 and a small ε₂.", "From 5.80 eV to 6.43 eV, ε₁ is negative for one polarisation and positive for another, and that is the widest of several such stretches. But to count as hyperbolic it has to be larger in size than ε₂ in both, and no such range is 0.05 eV wide. Within that stretch it comes nearest at 6.32 eV, where ε is −0.71 + 5.6i across c and 0.45 + 5.8i along c."]}, "run_times": {"this_property": ["r²SCAN single point with independent-particle optics (7 atoms, 9×9×9 k-mesh, 98 bands, k·p interpolation between the k-points): 60 s on 4 vCPUs (AMD EPYC)."]}}